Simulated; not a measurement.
{"formula": "C10H17N5O5", "space_group": "P2_1", "property": "orbital make-up of the electronic states", "method": {"name": "r²SCAN+rVV10, with Löwdin's projections of the states", "program": "our DFT code", "known_error": "In our tests on 61 crystals, our DFT code and VASP agreed within 0.05 eV on a centre and 1 point on a share nine times in ten, but another choice of orbitals often changes a share by 10 to 60% of itself, and typically moves a centre by 0.1 eV, or by 0.3 for an early metal's d and 0.7 for a metal's p."}, "notes": ["Our DFT code projects the states on free atoms' orbitals, made orthogonal by Löwdin's method, and our own script averages over energy, so counts and shares are approximate.", "A shell's centre is the mean energy of the middle 80% of its filled states, over all its element's atoms, and its marks are the means around their 10% and 90% points. Its count includes its share of the bonds, so a formally empty shell has one too.", "Energies are from the valence-band top, and states are counted down to −12 eV. A shell may have gaps between its marks, so its centre is a mean and needn't be a level. Weight in a distant band can pull a mark far out, and the centre too.", "The shares of the highest filled and the lowest empty state are means over any states that are degenerate with them. Those within 0.3 eV can differ, since a flatter band nearby can outweigh that state.", "The rest of the states lies in shells that aren't named, such as most elements' outer s, or in no orbital, as between the atoms.", "The remaining notes are on the crystal's structure and ground state.", "In a crystal of molecules, the gap in r²SCAN+rVV10 was typically 35 to 45% narrower than by G₀W₀ in our tests."], "caution": "Some of these results are doubtful; see the notes after them.", "structure": {"cell": {"a": 11.582, "b": 4.672, "c": 12.179, "beta": 106.36}, "sites": [["C", "2a", 0.0097, 0, 0.1182], ["C", "2a", 0.0487, 0.6452, 0.2412], ["C", "2a", 0.1295, 0.9307, 0.1449], ["C", "2a", 0.2278, 0.0636, 0.1052], ["C", "2a", 0.2944, 0.3451, 0.4823], ["C", "2a", 0.3007, 0.8836, 0.7865], ["C", "2a", 0.3421, 0.0904, 0.206], ["C", "2a", 0.3472, 0.1672, 0.4044], ["C", "2a", 0.3752, 0.6989, 0.8851], ["C", "2a", 0.4429, 0.2356, 0.1695], ["H", "2a", 0.0329, 0.4806, 0.2978], ["H", "2a", 0.0419, 0.6617, 0.9378], ["H", "2a", 0.014, 0.9602, 0.5157], ["H", "2a", 0.1273, 0.2906, 0.8197], ["H", "2a", 0.1235, 0.7997, 0.5985], ["H", "2a", 0.1996, 0.2749, 0.0688], ["H", "2a", 0.2033, 0.2702, 0.4763], ["H", "2a", 0.2494, 0.9359, 0.0382], ["H", "2a", 0.264, 0.4388, 0.273], ["H", "2a", 0.2907, 0.5703, 0.4583], ["H", "2a", 0.3448, 0.4787, 0.6502], ["H", "2a", 0.3189, 0.5289, 0.9035], ["H", "2a", 0.3552, 0.1178, 0.6337], ["H", "2a", 0.3699, 0.8762, 0.238], ["H", "2a", 0.4063, 0.8356, 0.9601], ["H", "2a", 0.4588, 0.34, 0.6038], ["H", "2a", 0.4823, 0.3497, 0.8515], ["O", "2a", 0.0386, 0.7795, 0.5573], ["O", "2a", 0.2574, 0.1091, 0.8119], ["O", "2a", 0.2888, 0.7974, 0.6846], ["O", "2a", 0.4111, 0.9562, 0.4423], ["O", "2a", 0.4491, 0.4998, 0.1661], ["N", "2a", 0.0397, 0.3159, 0.8198], ["N", "2a", 0.1527, 0.7082, 0.2223], ["N", "2a", 0.3161, 0.2551, 0.2965], ["N", "2a", 0.3692, 0.3158, 0.6019], ["N", "2a", 0.476, 0.5664, 0.8573]], "relaxed_in": "r²SCAN+rVV10", "starting_structure": "a measured one from the Crystallography Open Database"}, "values": {"filled_shells": {"C 2p": {"electrons_per_atom": 2.5, "centre_eV": -5.74, "lower_mark_eV": -9.4, "upper_mark_eV": -1.6}, "H 1s": {"electrons_per_atom": 0.6, "centre_eV": -6.72, "lower_mark_eV": -10.0, "upper_mark_eV": -3.6}, "O 2p": {"electrons_per_atom": 4.8, "centre_eV": -3.54, "lower_mark_eV": -7.6, "upper_mark_eV": -1.1}, "N 2p": {"electrons_per_atom": 3.7, "centre_eV": -5.83, "lower_mark_eV": -10.0, "upper_mark_eV": -1.5}}, "shares_within_0.3_eV_of_the_valence_band_top_percent": {"C 2p": 89, "N 2p": 6, "H 1s": 3, "O 2p": 1, "the rest": 1}, "shares_within_0.3_eV_of_the_conduction_band_bottom_percent": {"C 2p": 52, "O 2p": 19, "N 2p": 14, "H 1s": 5, "the rest": 9}, "shares_of_the_highest_filled_state_percent": {"C 2p": 89, "N 2p": 6, "H 1s": 3, "O 2p": 1, "the rest": 1}, "shares_of_the_lowest_empty_state_percent": {"C 2p": 55, "O 2p": 19, "N 2p": 14, "H 1s": 4, "the rest": 8}}, "ground_state": {"method": "r²SCAN+rVV10", "program": "our DFT code", "energy_above_hull_meV_per_atom": 135, "magnetic_order": "none"}, "notes_on_the_results": {"notes": ["What a shell has below the lowest energy that is counted, as in the 2s bands of N, O and F, is left out, so its count can be short. That limit may run through a band here, so the marks and centres of H 1s and N 2p may depend on it.", "The remaining notes are on the crystal's structure and ground state.", "The crystal's relaxation moved far from the starting structure."]}, "run_times": {"this_property": ["Our DFT code, r²SCAN+rVV10 single point with density of states (74 atoms, 54 k-points, 300-point k-mesh for the density of states): 5.0 min on 16 vCPUs (Intel Xeon)."]}}